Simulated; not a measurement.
{"formula": "Y2Ni5Si3", "space_group": "Ibam", "property": "electric field gradients and quadrupole couplings", "method": {"name": "r²SCAN", "program": "our DFT code", "known_error": "In our tests on 74 crystals, none a known magnet or with a U, 83 quadrupole couplings lay typically 10% from the measured ones, but small ones can be far off, and in four salts with nearly degenerate d orbitals Fe's Mössbauer splittings were mostly 1.6 to 3 times too large."}, "notes": ["The gradients are for atoms at rest. Vzz is the tensor's principal value of largest size. A coupling is the size of eQVzz/h, for the isotope's tabulated quadrupole moment Q (Stone, IAEA, INDC(NDS)-0833, 2021). A site's number counts its element's sites in the structure's order.", "The gradients are those of the magnetic state, whose order, uneven filling of the orbitals or slight distortion can give a site a gradient or an asymmetry that the structure's symmetry forbids. Where it makes a site's atoms differ, the largest is given. An NQR line leaves out the hyperfine field of that order, which would split it."], "caution": "Some of these results are doubtful; see the notes after them.", "structure": {"cell": {"a": 9.4, "b": 11.296, "c": 5.507}, "sites": [["Y", "8j", 0.2444, 0.3722, 0], ["Ni", "4a", 0, 0, 0.25], ["Ni", "8g", 0, 0.2329, 0.25], ["Ni", "8j", 0.1229, 0.6233, 0], ["Si", "4b", 0.5, 0, 0.25], ["Si", "8j", 0.1354, 0.1188, 0]], "relaxed_in": "r²SCAN", "starting_structure": "a calculated one from the Alexandria database"}, "values": {"sites": {"Y": {"Vzz_1e21_V_per_m2": 0.98, "asymmetry": 0.58}, "Ni1": {"Vzz_1e21_V_per_m2": -1.79, "asymmetry": 0.16, "Vzz_axis": "along a", "isotope": "61Ni", "quadrupole_coupling_size_MHz": 7.0, "highest_NQR_line_MHz": 3.51}, "Ni2": {"Vzz_1e21_V_per_m2": 1.66, "asymmetry": 0.2, "Vzz_axis": "at 36° to its shortest bond (to Si)", "isotope": "61Ni", "quadrupole_coupling_size_MHz": 6.52, "highest_NQR_line_MHz": 3.28}, "Ni3": {"Vzz_1e21_V_per_m2": -0.86, "asymmetry": 0.69, "isotope": "61Ni", "quadrupole_coupling_size_MHz": 3.35, "highest_NQR_line_MHz": 1.81}, "Si1": {"Vzz_1e21_V_per_m2": -1.84, "asymmetry": 0.69}, "Si2": {"Vzz_1e21_V_per_m2": 0.49, "asymmetry": 0.86}}}, "ground_state": {"method": "r²SCAN", "program": "our DFT code", "energy_above_hull_meV_per_atom": 42, "magnetic_order": "antiferromagnetic", "kind_of_order_is_decided_in_this_method": false}, "notes_on_the_results": {"notes": ["At Ni1, a coarser mesh of k-points changes the gradient by 7%.", "At Ni2, a coarser mesh of k-points changes the gradient by 7%.", "By Löwdin's projections, Ni1's d orbitals hold 8.87 electrons, and dxy + dx²−y² − (dxz + dyz)/2 − dz² is −0.02, with z along the axis of Vzz; Ni2's d orbitals hold 8.87 electrons, and dxy + dx²−y² − (dxz + dyz)/2 − dz² is +0.09, with z along the axis of Vzz; Ni3's d orbitals hold 8.88 electrons, and dxy + dx²−y² − (dxz + dyz)/2 − dz² is −0.01, with z along the axis of Vzz. These counts move charge from anions to cations, so they compare only between sites with like neighbours, and to about 0.03 electron. A positive imbalance makes Vzz more positive, but uneven p orbitals, which aren't counted, often outweigh it.", "The gradient at Ni1, Ni2 and Ni3 is less sure than the known error says. In our repeats of gradients over 0.3 × 10²¹ V/m² that passed our other checks, our DFT code's and VASP's sizes differed by over a quarter at 17 of 48 sites of Ni and 12 of 44 of Ir, against 4% of all others.", "At Y, Si1 and Si2, a coarser mesh of k-points may change the gradient by up to a quarter, or by 0.04 × 10²¹ V/m² where it is small.", "Where the asymmetry is near 1, Vzz's sign and axis say little.", "The remaining notes are on the crystal's structure and ground state.", "The magnetic order is undecided, since the lowest states are too close to rank with confidence. Only some starts reach its moments, and DFT often gives such a metal moments that the real one lacks, so this one's may not be real."]}, "run_times": {"this_property": ["Our DFT code, r²SCAN single point with electric field gradients, 2 runs (40 atoms, spin-polarised): 5.3 min (96 k-points) and 8.6 min (180 k-points) on 16 vCPUs.", "Our DFT code, r²SCAN single point (40 atoms, 180 k-points, spin-polarised): 8.3 min on 16 vCPUs (AMD EPYC).", "Together these used 5.9 vCPU-hours."]}}